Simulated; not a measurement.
{"formula": "CaLa2Ga2", "space_group": "P4/mbm", "property": "electric field gradients and quadrupole couplings", "method": {"name": "r²SCAN", "program": "dft", "known_error": "In our tests on 74 crystals, none a known magnet or with a U, 83 quadrupole couplings lay typically 10% from the measured ones, but small ones can be far off, and in four salts with nearly degenerate d orbitals Fe's Mössbauer splittings were mostly 1.6 to 3 times too large."}, "notes": ["The gradients are for atoms at rest. Vzz is the tensor's principal value of largest size. A coupling is the size of eQVzz/h, for the isotope's tabulated quadrupole moment Q (Stone, IAEA, INDC(NDS)-0833, 2021).", "The gradients are those of the magnetic state, whose order, uneven filling of the orbitals or slight distortion can give a site a gradient or an asymmetry that the structure's symmetry forbids. Where it makes a site's atoms differ, the largest is given. An NQR line leaves out the hyperfine field of that order, which would split it.", "The remaining notes are on the crystal's structure and ground state.", "r²SCAN can give a metal moments that are too large, or that the real one lacks, and can choose the wrong order."], "caution": "Some of these results are doubtful; see the notes after them.", "values": {"sites": {"Ca": {"Vzz_1e21_V_per_m2": 3.36, "asymmetry": 0.0, "isotope": "43Ca", "quadrupole_coupling_size_MHz": 3.31, "highest_NQR_line_MHz": 0.71}, "La": {"Vzz_1e21_V_per_m2": 14.6, "asymmetry": 0.32, "isotope": "139La", "quadrupole_coupling_size_MHz": 72.7, "highest_NQR_line_MHz": 15.4}, "Ga": {"Vzz_1e21_V_per_m2": -1.21, "asymmetry": 0.02, "Vzz_axis": "at right angles to c", "isotope": "69Ga", "quadrupole_coupling_size_MHz": 5.02, "highest_NQR_line_MHz": 2.51}}}, "structure": {"cell": {"a": 8.153, "c": 4.476}, "sites": [["Ca", "2a", 0, 0, 0], ["La", "4h", 0.1725, 0.6725, 0.5], ["Ga", "4g", 0.3845, 0.8845, 0]], "relaxed_in": "r²SCAN", "starting_structure": "a calculated one from the Alexandria database"}, "ground_state": {"method": "r²SCAN", "program": "dft", "energy_above_hull_meV_per_atom": 41, "magnetic_order": "ferromagnetic", "kind_of_order_is_decided_in_this_method": false}, "notes_on_the_results": {"notes": ["Among the atoms of Ga, Vzz lies along 2 different directions.", "By Löwdin's projections, Ga's p orbital along the axis of Vzz holds 0.92 electrons, and the two across it 0.80 each on average. These counts move charge from anions to cations, so they compare only between sites with like neighbours, and to about 0.03 electron. In our tests an imbalance of under 0.2 electron followed the gradient poorly.", "At Ca and La, a coarser mesh of k-points may change the gradient by up to a quarter, or by 0.04 × 10²¹ V/m² where it is small.", "The remaining notes are on the crystal's structure and ground state.", "The magnetic order is undecided, since a rougher run with opposed spins, which are slight within the atomic spheres, ended near or below parallel spins and wasn't followed up."]}, "run_times": {"this_property": ["r²SCAN single point with electric field gradients, 2 runs (10 atoms, spin-polarised): 47 s (648 k-points) and 77 s (1,274 k-points) on 16 vCPUs (AMD EPYC).", "r²SCAN single point (10 atoms, 300 k-points, spin-polarised): 30 s on 16 vCPUs (AMD EPYC).", "Together these used 41 vCPU-minutes."]}}